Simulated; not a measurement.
{"formula": "K2SnCl6", "space_group": "P4/mnc", "property": "electronic permittivity and Born charges", "method": {"name": "HSE06 perturbation theory, with the ions held, on the structure from r²SCAN+rVV10", "program": "dft", "known_error": "In our tests of HSE06 on 19 crystals without moments, the electronic permittivity was typically 2% from the measured one, and at worst 35% too low."}, "notes": ["The indices and the reflectance, at normal incidence, hold well below the gap and above the vibrations, and the polarisability is by Clausius and Mossotti's relation. A single permittivity is a mean over directions, and the single index and the reflectance follow from the mean electronic permittivity. The principal indices are listed lowest first, and the birefringence is their spread.", "Tensors have x along a and y in the plane of a and b, and a Born tensor is that of the atom at its site's listed position, with a row for each direction of the field. An element's sites are numbered in the structure's order.", "The values leave out spin–orbit coupling.", "The remaining notes are on the crystal's structure and ground state.", "The gap of a halide in r²SCAN+rVV10 is typically 25 to 35% too narrow, by our tests."], "caution": "Some of these results are doubtful; see the notes after them.", "structure": {"cell": {"a": 6.876, "c": 10.22}, "sites": [["K", "4d", 0, 0.5, 0.25], ["Sn", "2a", 0, 0, 0], ["Cl", "4e", 0, 0, 0.24], ["Cl", "8h", 0.2028, 0.2907, 0]], "relaxed_in": "r²SCAN+rVV10", "starting_structure": "a measured one from the Crystallography Open Database"}, "values": {"electronic_permittivity": 2.79, "refractive_index": 1.67, "principal_refractive_indices": [1.666, 1.671, 1.671], "birefringence": 0.005, "reflectance_below_the_gap": 0.063, "electronic_polarisability_Å3_per_formula_unit": 21.5, "electronic_permittivity_tensor": [[2.79, 0, 0], [0, 2.79, 0], [0, 0, 2.78]], "born_charges_e": [{"site": "K", "mean": 1.24, "tensor": [[1.22, -0.06, 0], [-0.06, 1.22, 0], [0, 0, 1.28]]}, {"site": "Sn", "mean": 3.56, "tensor": [[3.57, 0.01, 0], [-0.01, 3.57, 0], [0, 0, 3.56]]}, {"site": "Cl1", "mean": -1.01, "tensor": [[-0.78, -0.01, 0], [0.01, -0.78, 0], [0, 0, -1.48]]}, {"site": "Cl2", "mean": -1.0, "tensor": [[-0.97, -0.35, 0], [-0.31, -1.25, 0], [0, 0, -0.79]]}]}, "measured": ["Measured on K2SnCl6 (cubic, Fm-3m): refractive index 1.657 (at 589 nm).", "Measured on K2SnCl6 (Fm-3m): refractive index 1.653 (powder, at 589 nm, grain immersion in white light).", "Measured on K2SnCl6 (Fm-3m): refractive index 1.6517 (single crystal, at 656.3 nm)."], "ground_state": {"method": "r²SCAN+rVV10", "program": "dft", "energy_above_hull_meV_per_atom": 0, "magnetic_order": "none"}, "notes_on_the_results": {"notes": ["The structure's stability wasn't tested in HSE06. In r²SCAN+rVV10 a vibration at Γ is imaginary, at 22i cm⁻¹."]}, "run_times": {"this_property": ["HSE06 single point (18 atoms, 8 k-points): 12 s on 16 vCPUs (Intel Xeon).", "HSE06 DFPT permittivity and Born charges with their ground state (18 atoms, 8 k-points, further k-points of its own for the field's response): 91 s on 16 vCPUs (Intel Xeon).", "Together these used 27 vCPU-minutes."]}}